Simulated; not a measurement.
{"formula": "GdTa3O9", "space_group": "Pnma", "property": "relaxed structure and formation energy", "method": {"name": "r²SCAN", "program": "dft", "known_error": "On oxides and halides in our tests, it missed measured formation enthalpies by 0.07 eV per atom and volumes by 1% on average. Its competing phases and elements may have used any of our builds. Put on one zero, their energies agreed within 0.13 meV per atom in nine of ten, but about one magnetic run in fifty ended in another state."}, "notes": ["A learned potential took the relaxation's first steps, and DFT finished it. No distortion of lower symmetry was looked for, except any that an order of spins or orbitals brings, so the crystal may be unstable against one.", "The values with spin–orbit coupling rest on a further run, with no atom moved and the spins started along c. All the others leave it out.", "The hull is built from a list of measured and predicted phases of these elements, in the same method. Most of those were relaxed by a learned potential and then loosely by DFT, which in a few left the potential's cell as it was.", "In our tests the cohesive energies of 22 transition metals missed by 0.4 eV per atom on average, and a compound carries its elements' errors in proportion.", "A label such as Ta1 counts that element's sites, in the structure's order.", "The formation energy is relative to ferromagnetic hcp Gd, bcc Ta and O₂ molecules.", "The relaxed crystal is itself among the listed phases, one from the Materials Project.", "In a wide-gap oxide of Ti, V, Nb, Ta, Mo or W, the gap in r²SCAN is typically 0 to 15% below the measured edge of absorption, by our tests.", "r²SCAN can choose the wrong magnetic order, or give one to a crystal that really has none."], "caution": "Some of these results are doubtful; see the notes after them.", "structure": {"cell": {"a": 6.453, "b": 7.604, "c": 12.496}, "sites": [["Gd", "4c", 0.0561, 0.25, 0.4686], ["Ta", "4a", 0, 0, 0], ["Ta", "8d", 0.204, 0.0024, 0.7133], ["O", "4c", 0.1649, 0.25, 0.6714], ["O", "4c", 0.2997, 0.25, 0.1947], ["O", "4c", 0.4296, 0.25, 0.4735], ["O", "8d", 0.015, 0.0432, 0.8429], ["O", "8d", 0.1047, 0.0333, 0.332], ["O", "8d", 0.207, 0.5298, 0.5376]], "relaxed_in": "r²SCAN", "before_relaxation": {"source": "a calculated one from the Alexandria database", "space_group": "Pnma", "cell": {"a": 6.504, "b": 7.675, "c": 12.634}, "sites": [["Gd", "4c", 0.0568, 0.25, 0.4669], ["Ta", "4a", 0, 0, 0], ["Ta", "8d", 0.2041, 0.0023, 0.713], ["O", "4c", 0.1665, 0.25, 0.6728], ["O", "4c", 0.2989, 0.25, 0.1941], ["O", "4c", 0.4297, 0.25, 0.4749], ["O", "8d", 0.0157, 0.0409, 0.8431], ["O", "8d", 0.1043, 0.0341, 0.3316], ["O", "8d", 0.2063, 0.5299, 0.5371]]}}, "values": {"formation_energy_eV_per_atom": -3.284, "energy_above_hull_meV_per_atom": 10, "cohesive_energy_eV_per_atom": 7.4, "band_gap_eV": 3.28, "gap_is_direct": true, "least_direct_gap_eV": 3.28, "density_g_per_cm3": 9.14, "volume_Å3_per_atom": 11.79, "magnetic_order": "antiferromagnetic", "kind_of_order_is_decided_in_this_method": false, "net_moment_μB_per_formula_unit": 0.0, "formation_energy_with_spin_orbit_eV_per_atom": -3.28, "band_gap_with_spin_orbit_eV": 3.24, "dimensions_of_bonding": 3, "is_polar": false, "nearest_neighbours_Å": {"Ta–O": 1.93, "Gd–O": 2.39}, "neighbours": {"Gd": "9 O at 2.39 to 2.63 Å [2 more O at 3.45 Å]", "Ta1": "6 O (2 at 1.96, 2 at 1.98 and 2 at 1.99 Å) [TaO₆ octahedron, angles 80 to 100°]", "Ta2": "7 O at 1.93 to 2.21 Å", "O1, O2 and O3": "2 Ta at 1.93 to 1.98 Å (146 to 166° apart) and 1 Gd at 2.41 to 2.63 Å", "O4": "3 Ta (1 at 1.99, 1 at 2.05 and 1 at 2.15 Å)", "O5": "2 Ta at 1.95 and 2.09 Å (112° apart) and 1 Gd at 2.39 Å", "O6": "2 Ta at 1.96 and 2.21 Å and 2 Gd at 2.39 and 2.49 Å"}, "shortest_distances_of_other_pairs_Å": {"Ta–Ta": 3.28, "Gd–Ta": 3.42, "Gd–Gd": 3.95}, "lowest_mixture_of_other_formulas": [{"formula": "GdTa7O19", "space_group": "P-6c2", "share_of_atoms": 0.692, "formation_energy_eV_per_atom": -3.196, "structure_is_from": "the Materials Project"}, {"formula": "GdTaO4", "space_group": "P2/c", "share_of_atoms": 0.308, "formation_energy_eV_per_atom": -3.512, "structure_is_from": "the Materials Project"}], "energy_above_that_mixture_meV_per_atom": 9}, "notes_on_the_results": {"notes": ["The lowest orders that were compared lie within 1 meV per magnetic atom of each other, so in this method the crystal would order only below about 10 K, if at all, unless other pairs of spins couple more strongly.", "Through its 9 O, Gd shares faces with 2 Ta, edges with 2 Gd and 4 Ta, and corners with 4 Ta. Through its 6 O, Ta1 shares edges with 2 Gd and 2 Ta, and corners with 2 Gd and 4 Ta (Ta–O–Ta 141 to 147°). Through its 7 O, Ta2 shares a face with 1 Gd, edges with 1 Gd and 3 Ta, and corners with 1 Gd and 3 Ta.", "The crystal lies 10 meV per atom above another structure of this formula, one from the Materials Project in space group P2_1/m. That structure has a formation energy of −3.294 eV per atom and 12.5 Å³ per atom, and is listed with 26 atoms in its primitive cell. On its own mesh of k-points, that structure's gap is 3.9 eV in r²SCAN (a full calculation may find another magnetic order, and a gap that differs by about 1 eV).", "The magnetic order is undecided, since the lowest states are too close to rank with confidence.", "The band gap is direct, at Γ."]}, "run_times": {"relaxation_and_ground_state": ["The learned potential PET-OMat, first guess at the structure, which DFT may not use (52 atoms): 12 s on 4 vCPUs (AMD EPYC).", "r²SCAN single point, 16 runs (spin-polarised): from 14 s (52 atoms, 18 k-points, light settings) to 82 s (52 atoms, 72 k-points) on 16 vCPUs (AMD EPYC), summing to 9.4 min.", "r²SCAN relaxation (52 atoms, 18 k-points, spin-polarised, 6 steps): 31 s on 16 vCPUs (AMD EPYC).", "r²SCAN single point with band energies, 3 runs (52 atoms, spin-polarised): from 45 s (12 k-points, bands at 12 k-points) to 2.6 min (72 k-points, bands at 48 k-points) on 16 vCPUs (AMD EPYC), summing to 4.5 min.", "r²SCAN+SOC single point with band energies (52 atoms, 12 k-points, bands at 12 k-points): 89 s on 16 vCPUs (AMD EPYC).", "Together these used 4.2 vCPU-hours."]}}